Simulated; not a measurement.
{"formula": "C5H13N3O3", "space_group": "P-1", "property": "orbital make-up of the electronic states", "method": {"name": "r²SCAN+rVV10, with Löwdin's projections of the states", "program": "our DFT code", "known_error": "In our tests on 61 crystals, our DFT code and VASP agreed within 0.05 eV on a centre and 1 point on a share nine times in ten, but another choice of orbitals often changes a share by 10 to 60% of itself, and typically moves a centre by 0.1 eV, or by 0.3 for an early metal's d and 0.7 for a metal's p."}, "notes": ["Our DFT code projects the states on free atoms' orbitals, made orthogonal by Löwdin's method, and our own script averages over energy, so counts and shares are approximate.", "A shell's centre is the mean energy of the middle 80% of its filled states, over all its element's atoms, and its marks are the means around their 10% and 90% points. Its count includes its share of the bonds, so a formally empty shell has one too.", "What a shell has below the lowest energy that is counted, as in the 2s bands of N, O and F, is left out, so its count can be short.", "Energies are from the valence-band top, and states are counted down to −12 eV. A shell may have gaps between its marks, so its centre is a mean and needn't be a level. Weight in a distant band can pull a mark far out, and the centre too.", "The shares of the highest filled and the lowest empty state are means over any states that are degenerate with them. Those within 0.3 eV can differ, since a flatter band nearby can outweigh that state.", "The rest of the states lies in shells that aren't named, such as most elements' outer s, or in no orbital, as between the atoms.", "The remaining notes are on the crystal's structure and ground state.", "In a crystal of molecules, the gap in r²SCAN+rVV10 was typically 35 to 45% narrower than by G₀W₀ in our tests."], "structure": {"cell": {"a": 6.396, "b": 6.693, "c": 10.122, "alpha": 77.2, "beta": 77.48, "gamma": 82.1}, "sites": [["C", "2i", 0.0202, 0.3024, 0.3388], ["C", "2i", 0.1251, 0.8194, 0.7025], ["C", "2i", 0.1318, 0.7498, 0.8567], ["C", "2i", 0.2851, 0.8652, 0.9014], ["C", "2i", 0.2884, 0.7975, 0.0547], ["H", "2i", -0.0308, 0.7719, 0.9177], ["H", "2i", 0.0643, 0.591, 0.3581], ["H", "2i", 0.0698, 0.9825, 0.679], ["H", "2i", 0.129, 0.8254, 0.117], ["H", "2i", 0.1868, 0.4429, 0.6744], ["H", "2i", 0.182, 0.5846, 0.8789], ["H", "2i", 0.2377, 0.0579, 0.3775], ["H", "2i", 0.239, 1.0311, 0.8763], ["H", "2i", 0.3069, 0.2946, 0.3955], ["H", "2i", 0.2865, 0.7985, 0.6413], ["H", "2i", 0.3383, 0.633, 0.0817], ["H", "2i", 0.3989, 0.8803, 0.0863], ["H", "2i", 0.4467, 0.8401, 0.8403], ["O", "2i", 0.2381, 0.7761, 0.3837], ["O", "2i", 0.4348, 0.1825, 0.6088], ["O", "2i", 0.496, 0.5373, 0.3415], ["N", "2i", 0.0347, 0.5003, 0.6634], ["N", "2i", 0.2037, 0.2129, 0.3706], ["N", "2i", 0.4347, 0.7102, 0.3724]], "relaxed_in": "r²SCAN+rVV10", "starting_structure": "a measured one from the Crystallography Open Database"}, "values": {"filled_shells": {"C 2p": {"electrons_per_atom": 2.9, "centre_eV": -4.08, "lower_mark_eV": -8.0, "upper_mark_eV": -1.9}, "H 1s": {"electrons_per_atom": 0.7, "centre_eV": -5.06, "lower_mark_eV": -9.8, "upper_mark_eV": -1.9}, "O 2p": {"electrons_per_atom": 4.5, "centre_eV": -2.87, "lower_mark_eV": -8.0, "upper_mark_eV": -0.3}, "N 2p": {"electrons_per_atom": 3.3, "centre_eV": -5.76, "lower_mark_eV": -9.2, "upper_mark_eV": -0.7}}, "shares_within_0.3_eV_of_the_valence_band_top_percent": {"O 2p": 96, "N 2p": 2, "the rest": 1}, "shares_within_0.3_eV_of_the_conduction_band_bottom_percent": {"O 2p": 54, "N 2p": 38, "C 2p": 2, "H 1s": 2, "the rest": 5}, "shares_of_the_highest_filled_state_percent": {"O 2p": 96, "N 2p": 3, "the rest": 1}, "shares_of_the_lowest_empty_state_percent": {"O 2p": 51, "N 2p": 37, "C 2p": 4, "H 1s": 2, "the rest": 5}}, "ground_state": {"method": "r²SCAN+rVV10", "program": "our DFT code", "energy_above_hull_meV_per_atom": 253, "magnetic_order": "none"}, "notes_on_the_results": {"notes": ["The remaining notes are on the crystal's structure and ground state.", "Its volume ends 5% smaller than in the measured structure from which it began. The calculation leaves out thermal and zero-point expansion."]}, "run_times": {"this_property": ["Our DFT code, r²SCAN+rVV10 single point with density of states (48 atoms, 48 k-points, 486-point k-mesh for the density of states): 1.7 min on 16 vCPUs (AMD EPYC)."]}}